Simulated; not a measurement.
{"formula": "Na2MnThSe4", "space_group": "P2/m", "property": "magnetic ground state among collinear orders", "method": {"name": "r²SCAN+rVV10", "program": "dft", "known_error": "On insulators without a U in our tests, it told rightly whether a magnet has a net moment or is an antiferromagnet in 124 of 135, missed measured ordered moments by 0.4 μB on average, and gave an order to 9 of 22 that really have none. Its competing phases and elements may have used any of our builds. Put on one zero, their energies agreed within 0.13 meV per atom in nine of ten, but about one magnetic run in fifty ended in another state."}, "notes": ["The moments are spins alone, and a site's is that within a sphere whose radius is about 0.4 of its atom's shortest bond.", "The values with spin–orbit coupling rest on a further run, with no atom moved and the spins started along c. All the others leave it out.", "Without a U, the gap in r²SCAN+rVV10 of a compound with moments on an open d shell can be several times too narrow."], "caution": "Some of these results are doubtful; see the notes after them.", "values": {"magnetic_order": "antiferromagnetic", "kind_of_order_is_decided_in_this_method": true, "net_moment_μB_per_formula_unit": 0.0, "site_moments_μB": {"Mn": [4.49, -4.49]}, "with_spin_orbit": {"sizes_of_spin_moments_μB": {"Mn": 4.49}}, "without_it_on_the_same_k_points": {"sizes_of_spin_moments_μB": {"Mn": 4.49}}, "list_of_orders": [{"order": "spins opposed in none of the Mn–Mn pairs at 4.15 Å, all at 6.96 Å and all at 7.30 Å", "energy_meV_per_magnetic_atom": -6.7}, {"order": "spins opposed in none of the Mn–Mn pairs at 4.15 Å, all at 6.96 Å and none at 7.30 Å", "energy_meV_per_magnetic_atom": -6.5}, {"order": "the ground state's order (spins opposed in all of the Mn–Mn pairs at 4.15 Å, none at 6.96 Å and none at 7.30 Å)", "energy_meV_per_magnetic_atom": -6.5}, {"order": "spins opposed in all of the Mn–Mn pairs at 4.15 Å, none at 6.96 Å and all at 7.30 Å", "energy_meV_per_magnetic_atom": -5.9}, {"order": "parallel spins", "energy_meV_per_magnetic_atom": 0}]}, "structure": {"cell": {"a": 6.962, "b": 4.155, "c": 7.295, "beta": 109.17}, "sites": [["Na", "1a", 0, 0, 0], ["Na", "1e", 0.5, 0.5, 0], ["Mn", "1f", 0, 0.5, 0.5], ["Th", "1g", 0.5, 0, 0.5], ["Se", "2m", 0.2286, 0, 0.7229], ["Se", "2n", 0.2461, 0.5, 0.2613]], "relaxed_in": "r²SCAN+rVV10", "starting_structure": "a calculated one from the Alexandria database"}, "ground_state": {"method": "r²SCAN+rVV10", "program": "dft", "energy_above_hull_meV_per_atom": 41}, "notes_on_the_results": {"notes": ["By their coarse meshes of k-points, the list's energies can be several meV off.", "Spins are opposed in all of the Mn–Mn pairs at 4.15 Å. The spins form alternating (010) layers, 4.2 Å apart.", "This is the lowest state found from eight collinear starts. The list's distances and energies, per Mn, are from rougher runs with fewer k-points, on the structure relaxed from parallel spins. With the full k-points, and relaxed only where that promised a gain, this state lies 6.4 meV per Mn below parallel spins. Relaxing this order promised next to no gain, so its structure is the one to which the parallel start relaxed. The order that is lowest in the list has no final run to set against this one, so the pattern of the opposed spins is in doubt. The list leaves out further states, from −1.9 up."]}}